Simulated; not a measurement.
{"formula": "Mo2FeGaN", "space_group": "P4/mmm", "property": "electric field gradients and quadrupole couplings", "method": {"name": "r²SCAN", "program": "dft", "known_error": "In our tests on 74 crystals, none a known magnet or with a U, 83 quadrupole couplings lay typically 10% from the measured ones, but small ones can be far off, and in four salts with nearly degenerate d orbitals Fe's Mössbauer splittings were mostly 1.6 to 3 times too large."}, "notes": ["The gradients are for atoms at rest. Vzz is the tensor's principal value of largest size. A coupling is the size of eQVzz/h, for the isotope's tabulated quadrupole moment Q (Stone, IAEA, INDC(NDS)-0833, 2021).", "The gradients are those of the magnetic state, whose order, uneven filling of the orbitals or slight distortion can give a site a gradient or an asymmetry that the structure's symmetry forbids. Where it makes a site's atoms differ, the largest is given. An NQR line leaves out the hyperfine field of that order, which would split it.", "The remaining notes are on the crystal's structure and ground state.", "r²SCAN can give a metal moments that are too large, or that the real one lacks, and can choose the wrong order."], "caution": "Some of these results are doubtful; see the notes after them.", "values": {"sites": {"Mo": {"Vzz_1e21_V_per_m2": -14.2, "asymmetry": 0.99, "isotope": "95Mo", "quadrupole_coupling_size_MHz": 7.53, "highest_NQR_line_MHz": 2.0}, "Fe": {"Vzz_1e21_V_per_m2": -6.35, "asymmetry": 0.0}, "Ga": {"Vzz_1e21_V_per_m2": -3.24, "asymmetry": 0.0, "Vzz_axis": "along c", "isotope": "69Ga", "quadrupole_coupling_size_MHz": 13.4, "highest_NQR_line_MHz": 6.69}, "N": {"Vzz_1e21_V_per_m2": 2.1, "asymmetry": 0.0, "isotope": "14N", "quadrupole_coupling_size_MHz": 1.04, "highest_NQR_line_MHz": 0.78}}}, "structure": {"cell": {"a": 4.104, "c": 3.768}, "sites": [["Mo", "2e", 0, 0.5, 0.5], ["Fe", "1a", 0, 0, 0], ["Ga", "1c", 0.5, 0.5, 0], ["N", "1b", 0, 0, 0.5]], "relaxed_in": "r²SCAN", "starting_structure": "a calculated one from the Alexandria database"}, "ground_state": {"method": "r²SCAN", "program": "dft", "energy_above_hull_meV_per_atom": 171, "magnetic_order": "ferromagnetic", "kind_of_order_is_decided_in_this_method": false}, "notes_on_the_results": {"notes": ["By Löwdin's projections, Ga's p orbital along the axis of Vzz holds 0.83 electrons, and the two across it 0.84 each on average. These counts move charge from anions to cations, so they compare only between sites with like neighbours, and to about 0.03 electron. In our tests an imbalance of under 0.2 electron followed the gradient poorly.", "At Mo, Fe and N, a coarser mesh of k-points may change the gradient by up to a quarter, or by 0.04 × 10²¹ V/m² where it is small.", "Where the asymmetry is near 1, Vzz's sign and axis say little.", "The remaining notes are on the crystal's structure and ground state.", "The magnetic order is undecided, since the lowest states are too close to rank with confidence."]}, "run_times": {"this_property": ["r²SCAN single point with electric field gradients (5 atoms, 5,880 k-points, spin-polarised): 28 s on 16 vCPUs (AMD EPYC).", "r²SCAN single point with electric field gradients (5 atoms, 2,816 k-points, spin-polarised): 1.9 min on 4 vCPUs (Intel Xeon).", "r²SCAN single point (5 atoms, 1,792 k-points, spin-polarised): 39 s on 4 vCPUs (AMD EPYC).", "Together these used 18 vCPU-minutes."]}}